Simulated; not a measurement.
{"formula": "LaAgPb", "space_group": "P6_3mc", "property": "orbital make-up of the electronic states", "method": {"name": "r²SCAN, with Löwdin's projections of the states", "program": "our DFT code", "known_error": "In our tests on 61 crystals, our DFT code and VASP agreed within 0.05 eV on a centre and 1 point on a share nine times in ten, but another choice of orbitals often changes a share by 10 to 60% of itself, and typically moves a centre by 0.1 eV, or by 0.3 for an early metal's d and 0.7 for a metal's p."}, "notes": ["Our DFT code projects the states on free atoms' orbitals, made orthogonal by Löwdin's method, and our own script averages over energy, so counts and shares are approximate.", "A shell's centre is the mean energy of the middle 80% of its filled states, over all its element's atoms, and its marks are the means around their 10% and 90% points. Its count includes its share of the bonds, so a formally empty shell has one too.", "Energies are from the Fermi level, and states are counted down to −12 eV, or −17 for La 5d, Pb 6s and Pb 6p. A shell may have gaps between its marks, so its centre is a mean and needn't be a level. Weight in a distant band can pull a mark far out, and the centre too.", "Densities of states are of both spins, and are converged to about 5%, except beside narrow peaks and in dips. Those at the Fermi level are averaged over about 0.1 eV, so beside a steep edge they take in its tail.", "The rest of the states lies in shells that aren't named, such as most elements' outer s, or in no orbital, as between the atoms. Most metals' empty p shells aren't projected on, so their neighbours' counts and shares take in part of that weight.", "The d shell of La is wide enough to take in part of the neighbours' states, so its weight in the filled states and at the Fermi level can be too high.", "The f shell of La is empty in the free atom, so its count is mixed in from other states, and its weight in the filled states and at the Fermi level depends much on the projection.", "These states are calculated without spin–orbit coupling, which would split Pb 6p."], "caution": "The crystal's structure or ground state is in some doubt; see the notes after the results.", "structure": {"cell": {"a": 4.905, "c": 7.951}, "sites": [["La", "2a", 0, 0, 0], ["Ag", "2b", "1/3", "2/3", 0.1978], ["Pb", "2b", "1/3", "2/3", 0.7832]], "relaxed_in": "r²SCAN", "starting_structure": "a calculated one from the Materials Project"}, "values": {"filled_shells": {"La 5d": {"electrons_per_atom": 2.1, "centre_eV": -2.33, "lower_mark_eV": -7.1, "upper_mark_eV": -0.9}, "La 4f": {"electrons_per_atom": 0.2, "centre_eV": -1.78, "lower_mark_eV": -5.3, "upper_mark_eV": -0.7}, "Ag 4d": {"electrons_per_atom": 9.7, "centre_eV": -5.25, "lower_mark_eV": -5.5, "upper_mark_eV": -4.8}, "Pb 6s": {"electrons_per_atom": 1.5, "centre_eV": -9.1, "lower_mark_eV": -9.5, "upper_mark_eV": -6.0}, "Pb 6p": {"electrons_per_atom": 3.1, "centre_eV": -2.09, "lower_mark_eV": -4.7, "upper_mark_eV": -1.0}}, "states_at_the_fermi_level_per_eV_per_atom": 0.074, "mean_states_per_eV_per_atom_in_ranges_from_the_fermi_level": {"−1.5 to 0 eV": 0.54, "−0.3 to 0 eV": 0.033, "0 to 0.3 eV": 0.37, "0 to 1.5 eV": 1.13}, "shares_at_the_fermi_level_percent": {"La 5d": 66, "Pb 6p": 17, "La 4f": 5, "Ag 4d": 5, "the rest": 7}, "states_at_the_fermi_level_per_eV_per_atom_of_its_element": {"La 5d": 0.15, "La 4f": 0.011, "Ag 4d": 0.01, "Pb 6s": 0.001, "Pb 6p": 0.038}}, "ground_state": {"method": "r²SCAN", "program": "our DFT code", "energy_above_hull_meV_per_atom": 0, "magnetic_order": "none"}, "notes_on_the_results": {"notes": ["Within 1.5 eV of the Fermi level the density of states, per eV and atom and averaged over about 0.1 eV, is highest (6.04) at the upper end of that range. Within 1.5 eV of the Fermi level it is lowest (0.029) at −0.15 eV.", "The remaining notes are on the crystal's structure and ground state.", "Learned potentials relaxed some other structures of this formula and put them higher, and DFT didn't calculate them, so one may still be lower.", "Spin–orbit coupling takes the ground state's density of states at the Fermi level from 0.07 to 0.10 per eV per atom."]}, "run_times": {"this_property": ["Our DFT code, r²SCAN single point with density of states (6 atoms, 405 k-points, 2,304-point k-mesh for the density of states): 39 s on 4 vCPUs (AMD EPYC)."]}}